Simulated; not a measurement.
{"property": "adsorption energy", "adsorbate": "In(acac)3", "adsorbate_name": "tris(acetylacetonato)indium", "adsorbate_formula": "C15H21InO6", "surface": "bare Cu(111)", "series": ["Adsorption of compounds of In on bare Cu(111), changing the ligands", "Adsorption of the compounds M(acac)3 on bare Cu(111), changing the central atom M", "Adsorption of In(acac)3 on the metals, nitrides and oxides that meet in selective deposition, changing the surface"], "definition": "The energy of the slab with one adsorbate, less those of the relaxed clean slab and the free adsorbate, so that a negative one means binding. It has no zero-point, thermal or spin–orbit term.", "method": "Plane-wave PAW DFT, with a dipole correction and Gaussian smearing of 0.2 eV, extrapolated to none. r²SCAN+rVV10 relaxed the slabs at a cutoff of 570 eV with a shifted 2×2 mesh, and their energies are single points with a shifted 3×3 mesh. rev-vdW-DF2 and vdW-DF2 each relaxed the lowest structure and its references again, with no search of its own (so a looser form may be lower in it) and with the slab scaled to its own lattice, at 510 eV (570 for vdW-DF2). The free adsorbate is in a box, at Γ with 0.01 eV of smearing, relaxed from a conformer that the learned potential OrbMol chose. The DFT code's cutoffs are the middle of a smooth edge, and its single points have its search for lower electronic states. The slab's runs have no spin.", "slab": "The slab was cut from the bulk crystal, with 4 atomic layers. The lowest 2 are held at the bulk's places. Its pattern was then repeated in a wider cell. Its cell has 108 Cu, and one adsorbate on one side, which is 0.67 per nm².", "search": "The learned potential PET-MAD with D3 and another learned potential proposed poses from 240 starts and 64 further moves. DFT took a few steps in 13 trials, and went on to relax 4. The search was for the whole molecule, and didn't look for its reactions, whose products may lie much lower. Starts were put in contact, so a barrier may lie between the gas and a structure here.", "known_errors": "Against 16 measured energies of NH₃ and small organic molecules on Cu, Ag, Au and Pt, r²SCAN+rVV10 failed our check. It missed them by 0.22 eV on average (31% of their mean), always binding too strongly, and changes between like cases by 0.22 eV (42%). The other methods' errors in the energies were 11% in rev-vdW-DF2, 34% in vdW-DF2 and 55% in RPBE (4 cases). None of those adsorbates had In. Against the RPA on its own structures, on Cu, Ru, Mo and TiN, r²SCAN+rVV10 bound molecules more strongly by 0.42 eV on average (44%, in 38 cases), and atoms and radicals by 0.45 eV (12%, in 17). rev-vdW-DF2 did so by 21% and 13%. In 70 random cases, two searches that were at least as thorough as this one differed by over 0.05 eV in five (by up to 1.2 eV, or about 50%), and in a sixth only one of them found a minimum with the molecule whole. So a lower structure is missed in a few per cent or more. In 25 cases, 1.3 to 2 times the area moved the energy by 0.02 eV on average (1%), and 0.19 at most. On ten metallic faces two more held layers moved CO's and O's energies by 0.06 eV on average (2%), and by 0.13 at most.", "doubts": ["Some of these results are doubtful; see the notes after them."], "adsorption_energy_eV": {"r²SCAN+rVV10": -2.38, "rev-vdW-DF2": null, "vdW-DF2": null}, "why_null": {"rev-vdW-DF2": "It didn't keep this form in that functional. It is split into C10H14InO4 (bonded to the surface's Cu) and C5H7O2 (bonded to the surface's Cu). Within the adsorbate 2 In–O bonds opened.", "vdW-DF2": "It didn't keep this form in that functional. It is split into C10H14InO4 (bonded to the surface's Cu) and C5H7O2 (bonded to the surface's Cu). Within the adsorbate 2 In–O bonds opened."}, "lower_product_from_another_start": {"about": "So in r²SCAN+rVV10 the whole adsorbate is at best metastable. The barrier to this wasn't calculated and may be high, and other products may lie lower.", "binding": "It is split into C10H14InO4 (bonded to the surface's Cu) and C5H7O2 (bonded to the surface's Cu). Within the adsorbate 2 In–O bonds opened.", "energy_from_the_same_zero_eV": {"r²SCAN+rVV10": -2.53, "rev-vdW-DF2": -1.86, "vdW-DF2": -1.24}}, "in_r²SCAN+rVV10": {"geometry": {"about": "A bond here is a distance within 0.4 Å of the sum of two covalent radii, or 0.3 Å with H.", "binding": "Its In is bonded to 3 Cu of the surface; 2 of its O are each bonded to 1 Cu of the surface; 1 of its O is bonded to 2 Cu of the surface; 1 of its C is bonded to 1 Cu of the surface. Within the adsorbate 1 In–O bond opened.", "bonds_to_the_surface": {"adsorbate In (which had bonds to 6 O) to surface Cu": {"ang": [2.65, 2.71, 2.78], "bond_index_ICOBI": [0.22, 0.21, 0.19]}, "adsorbate O (which had bonds to 1 C and 1 In) to surface Cu": {"ang": [2.05, 2.09, 2.12, 2.14], "bond_index_ICOBI": [0.14, 0.12, 0.12, 0.12]}, "adsorbate C (which had bonds to 2 C and 1 H) to surface Cu": {"ang": [2.41], "bond_index_ICOBI": [0.12]}}, "height_of_its_lowest_O_over_the_outermost_Cu_ang": 1.68, "its_most_changed_bonds_free_and_adsorbed_ang": {"In–O": [[2.14, 3.344], [2.138, 2.626], [2.142, 2.377], [2.138, 2.229]], "C–C": [[1.401, 1.431], [1.401, 1.428], [1.503, 1.494], [1.503, 1.495]], "C–O": [[1.271, 1.29], [1.271, 1.259], [1.271, 1.261], [1.271, 1.28]]}, "largest_move_in_the_slab_but_for_H_ang": {"Cu": 0.21}, "shortest_distance_to_its_periodic_images_ang": 2.91}, "parts_of_the_energy_eV": {"straining_the_slab": 0.3, "straining_the_adsorbate": 3.89, "between_its_periodic_images_without_the_slab": -0.06, "joining_the_two_in_those_shapes": -6.51}, "rVV10's_term_within_the_whole_eV": -1.54, "bader_charges_e": {"net_on_the_adsorbate's_atoms": -0.73, "at_its_closest_bonds_before_and_after": {"adsorbate In (which had bonds to 6 O)": [2.09, 1.45], "adsorbate O (which had bonds to 1 C and 1 In)": [-1.23, -1.24], "adsorbate C (which had bonds to 2 C and 1 H)": [-0.06, -0.16], "surface Cu": [-0.03, 0.0]}}, "dipole_of_the_free_adsorbate_debye": 0.27, "work_function_clean_and_covered_eV": [4.94, 3.55], "d_band_centre_of_the_clean_site_from_the_fermi_level_eV": {"Cu": -2.6}, "structure": {"about": "In Å, from the slab's nearest atom, with z along the outward normal.", "cell_ang": [[13.081, 0.0, 0.0], [-6.541, 11.329, 0.0], [0.0, 0.0, 30.0]], "adsorbate": ["In -2.96 0.19 2.12", "C -2.27 1.87 6.15", "C -2.86 1.82 4.78", "O -2.39 0.90 4.04", "C -3.83 2.77 4.43", "C -4.42 2.95 3.17", "C -5.43 4.04 3.00", "O -4.13 2.26 2.14", "H -2.40 0.90 6.64", "H -2.70 2.65 6.77", "H -1.19 2.03 6.06", "H -4.15 3.45 5.21", "H -6.32 3.64 2.51", "H -5.70 4.51 3.94", "H -5.03 4.81 2.32", "C -0.68 4.63 3.19", "C -0.55 3.24 2.64", "O -1.21 2.99 1.56", "C 0.28 2.31 3.25", "C 0.41 0.96 2.86", "C 1.47 0.10 3.47", "O -0.34 0.41 1.98", "H -1.73 4.89 3.27", "H -0.19 4.75 4.15", "H -0.23 5.33 2.46", "H 0.89 2.64 4.08", "H 2.01 0.59 4.28", "H 1.02 -0.83 3.81", "H 2.18 -0.17 2.68", "C -2.40 -4.13 3.10", "C -3.05 -2.80 2.82", "O -2.33 -1.77 2.98", "C -4.44 -2.78 2.48", "C -5.27 -1.69 2.84", "C -6.72 -1.95 3.13", "O -4.87 -0.50 3.01", "H -2.34 -4.25 4.19", "H -2.96 -4.96 2.68", "H -1.38 -4.13 2.72", "H -4.92 -3.75 2.47", "H -7.06 -2.91 2.72", "H -7.34 -1.15 2.73", "H -6.86 -1.97 4.21"], "nearest_atoms_of_the_slab": ["Cu 0.00 0.00 0.00", "Cu -2.22 3.86 -0.04", "Cu -0.01 2.54 -0.12", "Cu -4.43 2.56 0.04", "Cu -4.42 -2.54 0.08", "Cu -4.41 5.09 -0.14", "Cu -2.26 1.21 -0.21", "Cu -0.01 5.11 -0.18", "Cu -6.61 3.80 -0.14", "Cu -4.40 -0.01 -0.16", "Cu -2.24 -1.25 -0.14", "Cu -4.38 -5.04 -0.14", "Cu -6.60 -1.24 -0.16", "Cu 2.16 -1.25 -0.13", "Cu -2.21 -3.78 -0.16", "Cu -6.61 -3.75 -0.15", "Cu 2.18 1.29 -0.14", "Cu -2.22 -6.28 -0.13", "Cu -6.58 6.31 -0.14", "Cu -8.77 -2.49 -0.13", "Cu -8.76 0.02 -0.13", "Cu -2.23 6.35 -0.13", "Cu -6.60 1.27 -0.14", "Cu -0.04 -2.52 -0.13", "Cu -4.40 7.58 -0.12", "Cu -8.76 2.54 -0.12", "Cu -0.77 3.79 -2.15", "Cu 2.16 3.80 -0.13"]}}, "orbital_levels_from_the_vacuum_eV": {"about": "An empty level within 1.2 eV of the vacuum is left out.", "r²SCAN+rVV10": {"free_adsorbate": {"highest_filled": -5.69, "lowest_empty": -1.92}}}, "notes_on_the_results": {"doubts": ["It counts as whole, but has 2 In–O bonds stretched by over 18%, and so has gone part of the way to a reaction."]}, "runs_below": "They are those on the slab with its adsorbate, and any that ran out of memory. The references' had like inputs, and are left out with their warnings. The first steps were stopped after six on purpose, which the DFT code can call a failure.", "run_times": ["relaxations with a learned potential, and not DFT (151 atoms): 91 s on one shared H100.", "search for poses with the learned potential PET-MAD-S 1.6.0 and D3 (151 atoms): 2,848 s on 16 vCPUs (AMD EPYC).", "r²SCAN+rVV10 first steps from several poses in the DFT code, 4 runs (151 atoms): 1,429 to 3,533 s each on 8 vCPUs (AMD EPYC, Intel Xeon).", "r²SCAN+rVV10 relaxation, 4 runs (151 atoms): 1,577 to 3,413 s each on 8 vCPUs (AMD EPYC, Intel Xeon).", "r²SCAN+rVV10 single point, 2 runs (151 atoms): 679 to 1,792 s each on 16 vCPUs (AMD EPYC).", "run in the DFT code that needed more memory, 5 runs: 42 to 213 s each on 8 vCPUs (AMD EPYC).", "rev-vdW-DF2 relaxation, 2 runs (151 atoms): 1,878 to 1,909 s each on 8 vCPUs (AMD EPYC).", "rev-vdW-DF2 single point, 2 runs (151 atoms): 117 to 123 s each on 32 vCPUs (AMD EPYC).", "vdW-DF2 relaxation, 2 runs (151 atoms): 1,937 to 2,416 s each on 16 vCPUs (AMD EPYC).", "vdW-DF2 single point, 2 runs (151 atoms): 148 to 180 s each on 32 vCPUs (AMD EPYC)."]}